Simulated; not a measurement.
{"material": "ZrO2 with Gd on 6.25% of the cation sites and Nb on 6.25% of the cation sites, stress-free", "series": ["Fluorite oxides with 2 Gd on cation sites and 2 Nb on cation sites, in a cell of 32 formula units, stress-free: the host changes", "ZrO2 with 2 X on cation sites and 2 Nb on cation sites, in a cell of 32 formula units, stress-free: the element X changes", "ZrO2 with n Gd on cation sites and n Nb on cation sites, in a cell of 32 formula units, stress-free: the number n changes"], "method": "Plane-wave PAW DFT in our DFT code, with static nuclei, in a neutral periodic cell of 32 formula units, Zr28Gd2Nb2O64. Structures were searched with the learned potential PET-MAD, which also proposed the steps, and relaxed on r²SCAN+rVV10's forces at the k-point (¼, ¼, ¼). Values in r²SCAN, PBEsol and LDA are each relaxed again in that functional, on its own lattice, and HSE06's are single points on the r²SCAN+rVV10 structures. Energies, gaps and charges are taken on four k-points that include Γ, after a search for lower electronic states, which also tries spin in the main method, and in the others if the gap is narrow. A gap is between the last filled and the first empty level there, a defect's included. The smooth cutoff is centred at 570 eV, or 510 eV in HSE06. The cell's edges are free and its angles held, but for the monoclinic phase's own. The polar phase's long axis is a, its polar and spacer layers alternate along b, and its polar axis is c. Space groups are those of the pure oxides. Each phase was tested for a plateau by relaxing its atoms further, towards 0.001 eV/Å, and then its cell if they moved, and any fall of over 0.5 meV per formula unit was kept. The cations are in one fixed quasi-random arrangement. The 4f shell of Gd is held in the core. Coordinations are Hoppe's effective ones, with their weighted bond lengths. The search for the tetragonal phase leans against forms in which Hf and Zr lose their eighth bond, and of two searches for a sevenfold phase, one that keeps it whole is preferred to one that half collapses. Two cells' levels are lined up by the mean electrostatic potential at their O atoms. There is no vibrational, surface or interface energy.", "known_errors": ["The checks against measurements give mean differences, for r²SCAN+rVV10 unless another method is named. Our marks were set beforehand. A value's is in brackets, and changes between compositions or stresses have to be within 50% of their size, with 80% going the right way.", "The polar phase's lattice constants, against measured ones of HfO2 with Ce, Y or Zr and of ZrO2: 0.6% off on 16 values (mark 1%). This met our marks.", "The HSE06 gap, against a film of Hf0.5Zr0.5O2: 6% too high on 1 value (mark 10%). This met our marks.", "The tetragonal phase's energy over the monoclinic's at 0 K, against the heats of that change in hot HfO2 and ZrO2: 28% too high on 2 values (mark 30%); the change is 98% off. This missed our marks.", "Whether the dopants with which one lab found a high remanent polarisation (Y, La, Sr, Ba, Nd, Sm and Er) favour polar over monoclinic HfO2, at 6.25%, more than those with a low one (Al, Ga, In, Mg, Co and Ni): 42 of 42 pairs go the right way. This met our marks. The order within either group wasn't tested.", "Which way HfO2's phases move with more Y, Sr, Ba, Mg or Ce, against experiment: 5 of 6 go the right way. This met our marks. The wrong one is Mg's.", "Other dopants weren't checked, nor the effects of vacancies or strain.", "VASP's r²SCAN+rVV10 differs by 6% on 23 energies (of 36 meV per formula unit on average).", "In undoped crystals, on 33 energies (of 47 meV per formula unit on average), the differences from the RPA are 6% for r²SCAN+rVV10, 33% for r²SCAN, 13% for PBEsol, 35% for LDA and 50% for HSE06.", "A doped cell's stress-free phases are searched twice, the second time harder. So a lower form may remain.", "Another quasi-random arrangement of the dopants changed 84 energies between phases by 24% on average, and 28 meV per formula unit at most."], "energy_over_the_polar_phase_meV_per_formula_unit": {"monoclinic (P2₁/c)": {"r²SCAN+rVV10": -24.8, "r²SCAN": -40.3, "PBEsol": -43.5, "LDA": -30.7, "HSE06": -51.0, "methods_agree_on_the_sign": "yes"}, "antipolar orthorhombic (Pbca)": {"r²SCAN+rVV10": -13.1, "r²SCAN": -8.6, "PBEsol": -10.3, "LDA": -12.8, "HSE06": -5.8, "methods_agree_on_the_sign": "yes"}, "tetragonal (P4₂/nmc)": {"r²SCAN+rVV10": 7.5, "r²SCAN": 10.5, "PBEsol": 8.7, "LDA": -5.3, "HSE06": 11.1, "methods_agree_on_the_sign": "no"}}, "lowest_of_these": {"r²SCAN+rVV10": "monoclinic", "r²SCAN": "monoclinic", "PBEsol": "monoclinic", "LDA": "monoclinic", "HSE06": "monoclinic"}, "r²SCAN+rVV10_over_the_polar_phase_in_two_other_quasi_random_arrangements_searched_once_meV_per_formula_unit": [{"monoclinic": -29.2, "antipolar": -13.5, "tetragonal": 2.6}, {"monoclinic": -25.3, "antipolar": -13.1, "tetragonal": 21.4}], "changes": {"from": "ZrO2, stress-free", "the monoclinic (P2₁/c) phase's energy over the polar phase's, in meV per formula unit": {"r²SCAN+rVV10": 9.4, "r²SCAN": 10.1, "PBEsol": 9.2, "LDA": 8.8, "HSE06": 11.7, "methods_agree_on_the_sign": "yes"}, "the antipolar orthorhombic (Pbca) phase's energy over the polar phase's, in meV per formula unit": {"r²SCAN+rVV10": 0.7, "r²SCAN": 1.4, "PBEsol": 0.9, "LDA": 0.4, "HSE06": 1.6, "methods_agree_on_the_sign": "too close to tell"}, "the tetragonal (P4₂/nmc) phase's energy over the polar phase's, in meV per formula unit": {"r²SCAN+rVV10": -19.3, "r²SCAN": -19.9, "PBEsol": -17.3, "LDA": -15.4, "HSE06": -20.6, "methods_agree_on_the_sign": "yes"}, "the polar phase's gap, in eV": {"r²SCAN+rVV10": -0.82, "r²SCAN": -0.81, "PBEsol": -0.71, "LDA": -0.73, "HSE06": -0.84, "methods_agree_on_the_sign": "yes"}, "the polar phase's last filled and first empty levels, in eV": {"HSE06": [0.03, -0.81]}}, "phases": {"polar orthorhombic (Pca2₁)": {"search": "PET-MAD relaxed 51 starts, of which 51 kept this phase, and r²SCAN+rVV10 refined 2.", "r²SCAN+rVV10": {"a_b_c_A": [5.281, 5.075, 5.097], "volume_per_cation_site_A3": 34.15, "by_element": {"Gd": {"coordination": 6.8, "bond_A": 2.292, "bader_charge_e": 2.21}, "Zr": {"coordination": 6.7, "bond_A": 2.146, "bader_charge_e": 2.69}, "Nb": {"coordination": 6.4, "bond_A": 2.042, "bader_charge_e": 2.88}, "O": {"coordination": 3.3, "bond_A": 2.142, "bader_charge_e": -1.33}}, "mean_anion_shifts_from_fluorite_A": {"tetragonal_along_a": 0.358, "polar_along_c": 0.286, "antipolar_along_c": 0.276}, "rms_shift_from_the_pure_phase_A": 0.08}, "r²SCAN": {"a_b_c_A": [5.298, 5.087, 5.112]}, "PBEsol": {"a_b_c_A": [5.266, 5.065, 5.085]}, "LDA": {"a_b_c_A": [5.221, 5.03, 5.044]}, "gap_eV": {"r²SCAN+rVV10": 3.58, "r²SCAN": 3.59, "PBEsol": 3.16, "LDA": 3.17, "HSE06": 4.68}}, "monoclinic (P2₁/c)": {"search": "PET-MAD relaxed 51 starts, of which 51 kept this phase, and r²SCAN+rVV10 refined 2.", "r²SCAN+rVV10": {"a_b_c_A": [5.292, 5.135, 5.247], "angles_deg": [90.0, 90.0, 99.0], "volume_per_cation_site_A3": 35.21, "by_element": {"Gd": {"coordination": 6.8, "bond_A": 2.282, "bader_charge_e": 2.19}, "Zr": {"coordination": 6.7, "bond_A": 2.143, "bader_charge_e": 2.68}, "Nb": {"coordination": 6.4, "bond_A": 2.044, "bader_charge_e": 2.88}, "O": {"coordination": 3.4, "bond_A": 2.141, "bader_charge_e": -1.33}}}, "r²SCAN": {"a_b_c_A": [5.342, 5.164, 5.238], "angles_deg": [90.0, 90.0, 99.3]}, "PBEsol": {"a_b_c_A": [5.304, 5.138, 5.223], "angles_deg": [90.0, 90.0, 99.5]}, "LDA": {"a_b_c_A": [5.242, 5.093, 5.196], "angles_deg": [90.0, 90.0, 99.4]}, "gap_eV": {"r²SCAN+rVV10": 3.54, "r²SCAN": 3.49, "PBEsol": 3.07, "LDA": 3.12, "HSE06": 4.6}, "last_filled_and_first_empty_levels'_shifts_from_the_polar_phase_eV": {"HSE06": [-0.02, -0.1]}}, "antipolar orthorhombic (Pbca)": {"search": "PET-MAD relaxed 51 starts, of which 51 kept this phase, and r²SCAN+rVV10 refined 2.", "r²SCAN+rVV10": {"a_b_c_A": [5.267, 5.046, 5.097], "volume_per_cation_site_A3": 33.87, "by_element": {"Gd": {"coordination": 6.9, "bond_A": 2.295, "bader_charge_e": 2.21}, "Zr": {"coordination": 6.8, "bond_A": 2.15, "bader_charge_e": 2.69}, "Nb": {"coordination": 6.7, "bond_A": 2.054, "bader_charge_e": 2.88}, "O": {"coordination": 3.4, "bond_A": 2.145, "bader_charge_e": -1.33}}}, "r²SCAN": {"a_b_c_A": [5.277, 5.06, 5.112]}, "PBEsol": {"a_b_c_A": [5.255, 5.036, 5.085]}, "LDA": {"a_b_c_A": [5.216, 5.0, 5.043]}, "gap_eV": {"r²SCAN+rVV10": 3.6, "r²SCAN": 3.59, "PBEsol": 3.18, "LDA": 3.21, "HSE06": 4.7}, "last_filled_and_first_empty_levels'_shifts_from_the_polar_phase_eV": {"HSE06": [-0.12, -0.1]}}, "tetragonal (P4₂/nmc)": {"search": "PET-MAD relaxed 51 starts, of which 51 kept this phase, and r²SCAN+rVV10 refined 2.", "r²SCAN+rVV10": {"a_b_c_A": [5.207, 5.111, 5.094], "volume_per_cation_site_A3": 33.89, "by_element": {"Gd": {"coordination": 7.8, "bond_A": 2.337, "bader_charge_e": 2.22}, "Zr": {"coordination": 6.7, "bond_A": 2.154, "bader_charge_e": 2.7}, "Nb": {"coordination": 4.3, "bond_A": 1.923, "bader_charge_e": 2.84}, "O": {"coordination": 3.2, "bond_A": 2.146, "bader_charge_e": -1.34}}, "rms_shift_from_the_pure_phase_A": 0.13, "share_of_Hf_and_Zr_with_eight_bonds_of_those_that_vacancies_allow": 1}, "r²SCAN": {"a_b_c_A": [5.237, 5.119, 5.106]}, "PBEsol": {"a_b_c_A": [5.181, 5.101, 5.081]}, "LDA": {"a_b_c_A": [5.106, 5.071, 5.041]}, "gap_eV": {"r²SCAN+rVV10": 3.74, "r²SCAN": 3.76, "PBEsol": 3.31, "LDA": 3.28, "HSE06": 4.85}, "last_filled_and_first_empty_levels'_shifts_from_the_polar_phase_eV": {"HSE06": [-0.16, 0.01]}}, "non-polar orthorhombic (Pbcn)": {"search": "PET-MAD relaxed 51 starts, of which 51 kept this phase, and r²SCAN+rVV10 refined 2.", "not_found": "In r²SCAN+rVV10 it relaxed to a structure nearer to the tetragonal phase. It ended 0.13 Å rms from the pure tetragonal phase, with 0 atoms over 0.7 Å from its sites, and 8% of the way to the polar phase. That end lies at +7.5 meV per formula unit from the polar phase."}}, "r²SCAN+rVV10_structure_of_the_polar_phase": {"cell_A": [[10.562, 0.0, 0.0], [0.0, 10.151, 0.0], [0.0, 0.0, 10.194]], "fractional_positions": {"Gd": "0.0113 0.0067 0.0014; 0.5115 0.5039 0.5002", "Zr": "0.0161 0.0084 0.5005; 0.9852 0.2435 0.2523; 0.9864 0.2420 0.7494; 0.0143 0.5084 0.0005; 0.0157 0.5084 0.4994; 0.9839 0.7418 0.2533; 0.9826 0.7402 0.7491; 0.2352 0.0090 0.2486; 0.2347 0.0094 0.7496; 0.2636 0.2403 0.9966; 0.2661 0.2386 0.4970; 0.2346 0.5082 0.7522; 0.2680 0.7424 0.9982; 0.2636 0.7442 0.5023; 0.5161 0.0089 0.0008; 0.5143 0.0073 0.4970; 0.4872 0.2408 0.2508; 0.4845 0.2392 0.7510; 0.5149 0.5079 0.9996; 0.4862 0.7419 0.2495; 0.7360 0.0105 0.2501; 0.7373 0.0089 0.7525; 0.7653 0.2451 0.0025; 0.7670 0.2408 0.5019; 0.7349 0.5110 0.2493; 0.7341 0.5077 0.7498; 0.7662 0.7415 0.9982; 0.7641 0.7414 0.4994", "Nb": "0.2338 0.5095 0.2483; 0.4852 0.7423 0.7489", "O": "0.1380 0.1527 0.1314; 0.1176 0.1432 0.3765; 0.1343 0.1427 0.6242; 0.1249 0.1521 0.8705; 0.0697 0.4178 0.1878; 0.1887 0.4126 0.4204; 0.0699 0.4087 0.6777; 0.1845 0.4124 0.9317; 0.1424 0.6399 0.1296; 0.1149 0.6428 0.3756; 0.1360 0.6416 0.6256; 0.1148 0.6428 0.8771; 0.0737 0.9050 0.1939; 0.1864 0.9107 0.4348; 0.0690 0.9071 0.6797; 0.1929 0.9054 0.9244; 0.3841 0.1143 0.1246; 0.3671 0.0957 0.3747; 0.3840 0.1055 0.6247; 0.3680 0.1038 0.8758; 0.3129 0.3557 0.1833; 0.4306 0.3220 0.4250; 0.3209 0.3463 0.6729; 0.4311 0.3404 0.9308; 0.3832 0.6036 0.1281; 0.3529 0.6088 0.3688; 0.3849 0.6190 0.6362; 0.3681 0.6080 0.8760; 0.3238 0.8459 0.1714; 0.4353 0.8352 0.4315; 0.3232 0.8412 0.6840; 0.4413 0.8363 0.9215; 0.6341 0.1439 0.1252; 0.6161 0.1415 0.3744; 0.6344 0.1369 0.6259; 0.6135 0.1442 0.8771; 0.5658 0.4092 0.1805; 0.6921 0.4032 0.4228; 0.5728 0.4037 0.6932; 0.6845 0.4145 0.9354; 0.6328 0.6435 0.1222; 0.6223 0.6510 0.3707; 0.6332 0.6517 0.6329; 0.6105 0.6480 0.8720; 0.5681 0.9101 0.1806; 0.6836 0.9115 0.4333; 0.5623 0.8997 0.6856; 0.6854 0.9130 0.9327; 0.8774 0.1157 0.1336; 0.8675 0.1066 0.3783; 0.8870 0.1051 0.6272; 0.8591 0.1156 0.8718; 0.8229 0.3491 0.1774; 0.9394 0.3377 0.4334; 0.8195 0.3416 0.6789; 0.9376 0.3398 0.9321; 0.8864 0.6109 0.1247; 0.8672 0.6047 0.3756; 0.8832 0.6057 0.6239; 0.8640 0.5989 0.8754; 0.8204 0.8452 0.1757; 0.9326 0.8395 0.4312; 0.8160 0.8425 0.6784; 0.9280 0.8279 0.9211"}}, "run_times": ["one phase's search with PET-MAD, and its r²SCAN+rVV10 relaxations in our DFT code, 20 runs (96 atoms): 133 to 605 s each on 8 vCPUs (AMD EPYC).", "tighter r²SCAN+rVV10 relaxations of the phases in our DFT code, 12 runs (96 atoms): 58 to 200 s each on 8 vCPUs (AMD EPYC, Intel Xeon).", "r²SCAN+rVV10 single points in our DFT code, with a search for lower electronic states and Bader charges (96 atoms): 847 s on 16 vCPUs (AMD EPYC).", "the phases, bands and saddle relaxed again in r²SCAN, in our DFT code, with steps from PET-MAD (96 atoms): 1,948 s on 8 vCPUs (AMD EPYC).", "tighter r²SCAN relaxations of the phases in our DFT code (96 atoms): 157 s on 8 vCPUs (AMD EPYC).", "r²SCAN single points in our DFT code, with a search for lower electronic states (96 atoms): 370 s on 16 vCPUs (Intel Xeon).", "the phases, bands and saddle relaxed again in PBEsol, in our DFT code, with steps from PET-MAD (96 atoms): 1,408 s on 8 vCPUs (AMD EPYC).", "tighter PBEsol relaxations of the phases in our DFT code (96 atoms): 203 s on 8 vCPUs (Intel Xeon).", "PBEsol single points in our DFT code, with a search for lower electronic states (96 atoms): 264 s on 16 vCPUs (AMD EPYC).", "the phases, bands and saddle relaxed again in LDA, in our DFT code, with steps from PET-MAD (96 atoms): 1,336 s on 8 vCPUs (AMD EPYC).", "tighter LDA relaxations of the phases in our DFT code (96 atoms): 112 s on 8 vCPUs (AMD EPYC).", "LDA single points in our DFT code, with a search for lower electronic states (96 atoms): 227 s on 16 vCPUs (AMD EPYC).", "HSE06 single points in our DFT code, with a search for lower electronic states (96 atoms): 57 s on one H200.", "r²SCAN+rVV10 single points in our DFT code, with a search for lower electronic states, 2 runs (96 atoms): 126 to 248 s each on 16 vCPUs (AMD EPYC, Intel Xeon)."]}